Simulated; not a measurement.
{"formula": "Gd2Rh2Cd", "space_group": "Immm", "property": "magnetic ground state among collinear orders", "method": {"name": "r²SCAN", "program": "dft", "known_error": "On compounds whose moments are Gd's in our tests, it told rightly whether a magnet has a net moment or is an antiferromagnet in 74 of 88, and gave a net moment to 14 of the 68 antiferromagnets. Its competing phases and elements may have used any of our builds. Put on one zero, their energies agreed within 0.13 meV per atom in nine of ten, but about one magnetic run in fifty ended in another state."}, "notes": ["The moments are spins alone, and a site's is that within a sphere whose radius is about 0.4 of its atom's shortest bond.", "The polarisation is averaged over about 0.1 eV.", "r²SCAN can choose the wrong magnetic order in a metal."], "caution": "Some of these results are doubtful; see the notes after them.", "structure": {"cell": {"a": 4.42, "b": 5.936, "c": 8.153}, "sites": [["Gd", "4i", 0, 0, 0.2937], ["Rh", "4g", 0, 0.2773, 0], ["Cd", "2b", 0, 0.5, 0.5]], "relaxed_in": "r²SCAN", "starting_structure": "a calculated one from the Alexandria database"}, "values": {"magnetic_order": "ferromagnetic", "kind_of_order_is_decided_in_this_method": true, "net_moment_μB_per_formula_unit": 14.67, "magnetisation_T": 1.6, "site_moments_μB": {"Gd": 7.11, "Rh": -0.09}, "spin_polarisation_at_fermi_level_percent": 8, "list_of_orders": [{"order": "parallel spins", "energy_meV_per_magnetic_atom": 0}, {"order": "spins opposed in all of the Gd–Gd pairs at 3.36 Å, half at 3.77 Å and none at 4.79 Å", "energy_meV_per_magnetic_atom": 5.8}, {"order": "spins opposed in none of the Gd–Gd pairs at 3.36 Å, half at 3.77 Å and none at 4.79 Å", "energy_meV_per_magnetic_atom": 7.1}, {"order": "spins opposed in all of the Gd–Gd pairs at 3.36 Å, half at 3.77 Å and all at 4.79 Å", "energy_meV_per_magnetic_atom": 8.1}]}, "ground_state": {"method": "r²SCAN", "program": "dft", "energy_above_hull_meV_per_atom": 1}, "notes_on_the_results": {"notes": ["By their coarse meshes of k-points, the list's energies can be several meV off.", "This is the lowest state found from 11 collinear starts. The list's distances and energies, per Gd, are from rougher runs with fewer k-points, on the structure relaxed from parallel spins. With the two compared states relaxed and with the full k-points, the best other state lies 8.7 meV per Gd higher. The list leaves out further states, from +10.5 up."]}}